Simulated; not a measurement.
{"formula": "C3H4N4Na2O7", "space_group": "C2/c", "property": "effective masses", "method": {"name": "r²SCAN+rVV10 without spin–orbit coupling or phonons, as the bare bands' conductivity masses, averaged over each edge's carriers at 300 K", "program": "The DFT code and BoltzTraP2 26.3.1"}, "notes": ["A carrier's mass is the harmonic mean over directions.", "The distance to the next band is the least at one k-point, among the states within 0.1 eV of the edge.", "A density-of-states mass gives the effective density of states at 300 K, and can lie under the conductivity mass where a band isn't parabolic.", "Values are capped at 50 mₑ. A heavier mass is only rough, and the interpolation's noise can make it far too light.", "Coordinates of k are in the reciprocal axes of the conventional cell.", "The remaining notes are on the crystal's structure and ground state.", "The gap in r²SCAN+rVV10 is typically 20 to 30% too narrow, by our tests."], "caution": "Some of these results are doubtful; see the notes after them.", "structure": {"cell": {"a": 17.16, "b": 6.474, "c": 16.945, "beta": 119.62}, "sites": [["Na", "4e", 0, 0.0588, 0.25], ["Na", "4e", 0, 0.578, 0.25], ["Na", "8f", 0.2035, 0.3385, 0.364], ["C", "8f", 0.0021, 0.2449, 0.057], ["C", "8f", 0.0734, 0.3039, 0.1452], ["C", "8f", 0.1405, 0.3561, 0.121], ["O", "8f", 0.0582, 0.1795, 0.689], ["O", "8f", 0.0763, 0.3128, 0.2205], ["O", "8f", 0.1046, 0.168, 0.4061], ["O", "8f", 0.1398, 0.162, 0.5488], ["O", "8f", 0.1427, 0.3651, 0.8889], ["O", "8f", 0.226, 0.023, 0.8565], ["O", "8f", 0.2444, 0.0648, 0.7391], ["N", "8f", 0.0271, 0.264, 0.9926], ["N", "8f", 0.0842, 0.1887, 0.4673], ["N", "8f", 0.1095, 0.3307, 0.0305], ["N", "8f", 0.2257, 0.4251, 0.1769], ["H", "8f", 0.0296, 0.2078, 0.6229], ["H", "8f", 0.1183, 0.1349, 0.7054], ["H", "8f", 0.1409, 0.3547, 0.9462], ["H", "8f", 0.171, 0.2381, 0.8852]], "relaxed_in": "r²SCAN+rVV10", "starting_structure": "a measured one from the Crystallography Open Database"}, "values": {"electron_mass_mₑ": 21, "electron_masses_by_direction_mₑ": {"at 15° from a": 16, "along b": 17, "at 15° from the normal to the ab plane": 44}, "electron_density_of_states_mass_mₑ": 13, "effective_density_of_conduction_states_at_300_K_per_cm3": 1.2e+21, "conduction_bottom_at": "near k = (1, 0.36, 0)", "distance_to_the_next_conduction_band_eV": 0.0, "hole_mass_mₑ": "over 50", "hole_masses_by_direction_mₑ": {"at 10° from a": "over 50", "at 10° from the normal to the ab plane": "over 50", "along b": "over 50"}, "hole_density_of_states_mass_mₑ": 23, "effective_density_of_valence_states_at_300_K_per_cm3": 2.7e+21, "valence_top_at": "Γ", "distance_to_the_next_valence_band_eV": 0.0}, "ground_state": {"method": "r²SCAN+rVV10", "program": "dft", "energy_above_hull_meV_per_atom": 461, "magnetic_order": "none"}, "notes_on_the_results": {"notes": ["The valence band comes within 0.02 eV of its top at a point near k = (1, 0.36, 0) too.", "Holes, whose edge lies at Γ: 67 mₑ at 10° from a, 170 at 10° from the normal to the ab plane and 240 along b, with a harmonic mean of 120. Their band comes within 0.02 eV of that edge at a point near k = (1, 0.36, 0), where the gap counts as direct. Their density-of-states mass, with all bands and valleys, is 22.9 mₑ. At the edge's own wavevector, the next band lies 0.03 eV lower. Among the states within 0.1 eV of the edge, that vertical distance falls to zero.", "The remaining notes are on the crystal's structure and ground state.", "Its volume ends 5% smaller than in the measured structure from which it began."], "on_the_method": {"known_error": "We have no test on bands as narrow as its electrons' and holes', whose masses depend strongly on the functional, and whose real carriers often hop as small polarons."}}, "run_times": {"this_property": ["r²SCAN+rVV10 single point with band energies, 6 runs (80 atoms, 24 k-points): from 13 s (bands at 2 k-points) to 3.2 min (bands at 320 k-points) on 16 vCPUs (AMD EPYC), summing to 8.1 min.", "BoltzTraP2, band interpolation and Boltzmann transport (80 atoms, 12 bands, 145 irreducible k-points): 4 s on 4 vCPUs (Intel Xeon).", "Together these used 2.2 vCPU-hours."]}}